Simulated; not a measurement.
{"formula": "Cs3LaPm2S6", "space_group": "C2/m", "property": "electric field gradients and quadrupole couplings", "method": {"name": "r²SCAN+rVV10", "program": "our DFT code", "known_error": "In our tests on 74 crystals, 83 quadrupole couplings of various elements lay typically 10% from the measured ones, and within 25% four times in five, though small ones can be far off."}, "notes": ["The gradients are for atoms at rest. Vzz is the tensor's principal value of largest size. A coupling is the size of eQVzz/h, for the isotope's tabulated quadrupole moment Q (Stone, IAEA, INDC(NDS)-0833, 2021). A site's number counts its element's sites in the structure's order.", "Any hyperfine field from the 4f moments of Pm is left out.", "The remaining notes are on the crystal's structure and ground state.", "Pm is calculated as trivalent, with its 4f electrons held in the core, so their moment and levels are left out. Its PAW file is pslibrary's, regenerated with an added f projector that was set by agreement with VASP.", "The gap in r²SCAN+rVV10 is usually too narrow, but the 4f levels that are left out, above all Pr's and Tb's, can really lie inside a wide gap, and make the real one narrower still."], "structure": {"cell": {"a": 7.309, "b": 12.659, "c": 8.404, "beta": 106.85}, "sites": [["Cs", "2a", 0, 0, 0], ["Cs", "4g", 0, 0.3341, 0], ["La", "2d", 0, 0.5, 0.5], ["Pm", "4h", 0, 0.1667, 0.5], ["S", "4i", 0.2234, 0, 0.6878], ["S", "8j", 0.2324, 0.3304, 0.6882]], "relaxed_in": "r²SCAN+rVV10", "starting_structure": "a calculated one from the Alexandria database"}, "values": {"sites": {"Cs1": {"Vzz_1e21_V_per_m2": -15.1, "asymmetry": 0.01, "isotope": "133Cs", "quadrupole_coupling_size_MHz": 1.25, "highest_NQR_line_MHz": 0.268}, "Cs2": {"Vzz_1e21_V_per_m2": -15.0, "asymmetry": 0.0, "isotope": "133Cs", "quadrupole_coupling_size_MHz": 1.24, "highest_NQR_line_MHz": 0.267}, "La": {"Vzz_1e21_V_per_m2": 6.52, "asymmetry": 0.02, "Vzz_axis": "at 58° to its shortest bond (to S)", "isotope": "139La", "quadrupole_coupling_size_MHz": 32.5, "highest_NQR_line_MHz": 6.96}, "Pm": {"Vzz_1e21_V_per_m2": null}, "S1": {"Vzz_1e21_V_per_m2": -0.58, "asymmetry": 0.29, "isotope": "33S", "quadrupole_coupling_size_MHz": 0.975, "highest_NQR_line_MHz": 0.494}, "S2": {"Vzz_1e21_V_per_m2": -0.57, "asymmetry": 0.24, "isotope": "33S", "quadrupole_coupling_size_MHz": 0.965, "highest_NQR_line_MHz": 0.487}}}, "ground_state": {"method": "r²SCAN+rVV10", "program": "our DFT code", "energy_above_hull_meV_per_atom": 3, "magnetic_order_without_4f_moments": "none"}, "notes_on_the_results": {"notes": ["In 10²¹ V/m², Vzz comes out as +4.95 (asymmetry 0.01) at Pm. That isn't given as a value, since the 4f electrons are frozen as a round shell, which leaves out their own gradient."]}, "run_times": {"this_property": ["Our DFT code, r²SCAN+rVV10 single point with electric field gradients (12 atoms, 100 k-points): 10 s on 16 vCPUs (Intel Xeon)."]}}